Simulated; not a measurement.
{"formula": "MgTi", "space_group": "Cmme", "property": "magnetic ground state among collinear orders", "method": {"name": "r²SCAN", "program": "dft", "known_error": "On metals with no moment on V to Ni or in an f shell in our tests, it told rightly whether a magnet has a net moment or is an antiferromagnet in 4 of 7, gave moments to 7 of 18 that have no magnetic order, and made weak magnets' moments several times too large. Its competing phases and elements may have used any of our builds. Put on one zero, their energies agreed within 0.13 meV per atom in nine of ten, but about one magnetic run in fifty ended in another state."}, "caution": "Some of these results are doubtful; see the notes after them.", "structure": {"cell": {"a": 4.03, "b": 4.128, "c": 9.349}, "sites": [["Mg", "4g", 0, 0.25, 0.1343], ["Ti", "4g", 0, 0.25, 0.6036]], "relaxed_in": "r²SCAN", "starting_structure": "a calculated one from the Alexandria database"}, "values": {"magnetic_order": "none", "kind_of_order_is_decided_in_this_method": true, "net_moment_μB_per_formula_unit": 0.0}, "ground_state": {"method": "r²SCAN", "program": "dft", "energy_above_hull_meV_per_atom": 28}, "notes_on_the_results": {"notes": ["Learned potentials relaxed some other structures of this formula and put them higher, and DFT didn't calculate them, so one may still be lower.", "No lower state came from starting with parallel spins."]}}